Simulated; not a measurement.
{"property": "hyperfine couplings of a paramagnetic defect, as ESR and ENDOR would see them", "host": "zircon, ZrSiO₄", "formula": "ZrSiO4", "defect": "La on a site of Zr next to P on a site of Si", "symbol": "La_Zr–P_Si", "charge": 1, "spin_S": "1/2", "method": "Every coupling is calculated by DFT, and not measured, in the plane-wave PAW program VASP 6.6.1 (a patched build), with the tensors as in Szász, Hornos, Marsman and Gali (Phys. Rev. B 88, 075202). Each is under its method's name: the screened hybrid HSE06; DD-PBE0, an unscreened hybrid with a share of 1/ε∞ = 0.257 of exact exchange (with ε∞ from r²SCAN in our DFT code); the meta-GGA r²SCAN; or the GGA PBEsol. With less exact exchange a trapped carrier tends to spread further. The cell has 180 sites, on r²SCAN's lattice from our DFT code, with the Γ point alone, a cutoff of 400 eV and the PAW files La_GW, O, P_GW, Si_GW and Zr_sv_GW. The starting structure and the spin came from an earlier search over sites, shapes and spins, in r²SCAN and HSE06 in our DFT code. HSE06 relaxed it at that spin, aiming at forces under 0.05 eV/Å. Each method was then made self-consistent at that one structure and spin, from HSE06's orbitals. The contact term includes VASP's perturbative term for the core's polarisation at O, which VASP finds with a GGA's potential in every method. It leaves out the frozen core's polarisation at La, P, Si and Zr. No quadrupole coupling is given for La, as the field gradient there depends too much on the PAW file or on spin–orbit coupling. The calculation is scalar-relativistic, with no spin–orbit coupling, and so has no g shift and no orbital term. It has no vibrations either. Nuclear spins, moments and abundances are from EasySpin's table, after Stone (IAEA INDC(NDS)-0658 and 0650).", "lab_check": "For nuclei other than transition-metal guests' own, the method passed its check against 73 measured couplings of 45 centres: HSE06's median error in a coupling's size was 7%, with 65 within 30%. DD-PBE0's was 7%, r²SCAN's 10% and PBEsol's 19%. HSE06's median error in 16 measured quadrupole couplings' sizes was 8%, and 58 of 71 centres had the point group of their source's model. Signs weren't checked, and many of the measured values were read from abstracts or from others' tables. Another 8 measured centres have no finished calculation.", "known_error": "In tests in HSE06 on a few centres, the largest coupling of the atom with the most spin changed by up to 7% in a cell twice as large (5 centres, in SiC, AlN, Si₃N₄ and HfO₂), by up to 3% with a higher cutoff and finer grids (9 centres), and by under 1% when relaxed further (10). In the first two of those tests, weaker couplings changed by up to 11% and 6%. All of those were at the Γ point. For five more centres in smaller cells of InGaZnO₄, In₂O₃ and ZnO, three of them at a mean-value point, the higher cutoff and finer grids changed none by over 4%. In narrower gaps the spin reaches further, and the errors are larger: for Se⁺ in Si, in PBEsol, 512 sites on a mesh changed the nearest Si's coupling by about 20%, and a weaker one by over a factor of two. Each PAW file was tested on a few small radicals or free ions, against all-electron X2C in PySCF in the same functional, with the coupling's operator by our own code. Each isotope below has VASP's error in a for the worst test with s-like spin, and for the worst with pure p or d spin, whose a comes from polarisation alone, where there was such a test. Those errors are percentages of the all-electron HSE06 value, and a positive one lies on the side away from zero. With p or d spin, much of r²SCAN's and PBEsol's difference from HSE06 in a is this error in the core's treatment, so b and the atoms' spins compare the functionals more fairly. The field gradients weren't tested in that way. Quadrupole couplings of B, Zn, Ga, Ge and In may be somewhat off. Searching 61 defects again, with three times the random moves, found a lower state at 7 of their 183 stable charges (4%).", "definitions": "Couplings are for H = S·A·I, with the state's whole spin S, and include the sign of the isotope's magnetic moment. The isotropic part a is the contact term. The axial part b is half of the dipolar principal value of largest size, so an axial tensor has a + 2b along its axis and a − b across it. At g = 2, 28.0 MHz splits a line by 1 mT. Vzz is the electric field gradient's principal value of largest size, and η is |Vxx − Vyy|/|Vzz|. In the methods other than HSE06, b and Vzz are from the principal values whose axes lie nearest to HSE06's. An atom's spin is the net spin, in electrons, of all the space that is nearer to it than to any other atom, so a vacancy's is shared among its neighbours. The parts by angular momentum are those within its PAW sphere, which misses much of a diffuse orbital and can take in some of a neighbour's. Places are in Å from the defect's middle. They and the axes are in the Cartesian frame of the primitive cell below. A small v is a vacancy.", "notes": ["The atom with the most spin lies 4.9 Å from the defect, so the defect's images in the next cells may have helped to set its place.", "A small a of Zr is rough, and wasn't used in finding the point group. The couplings were calculated with VASP's fine grid doubled. "], "structure_in_HSE06": {"in_words": "One La lies on an 8-fold site of Zr, with 8 O at 2.31 to 2.50 Å. One P lies on a 4-fold site of Si, with 4 O at 1.53 to 1.54 Å. Those two atoms are 3.09 Å apart.", "atoms_as_element_x_y_z_spin": ["La 0.00 -0.02 -1.55 0.00", "P 0.00 0.02 1.55 0.00", "O -1.22 -0.01 0.63 0.00", "O 1.22 0.00 0.63 0.00", "O 0.00 1.21 2.52 0.00", "O 0.01 -1.15 2.55 0.00", "O -2.29 0.03 -1.88 0.00", "O 2.29 0.01 -1.89 0.00", "O 0.01 2.27 -1.15 0.00", "O 0.00 -1.25 -3.65 0.00", "O 0.03 -2.45 -1.22 0.08", "O 0.01 1.31 -3.61 0.00", "Zr 0.00 0.04 4.51 0.00", "O -0.24 -4.83 -0.76 0.55", "O -1.17 -6.55 0.38 0.35"]}, "spin_on_all_atoms_by_element": {"HSE06": {"La": 0.0, "O": 1.03, "P": 0.0, "Si": -0.01, "Zr": -0.02}, "DD-PBE0": {"La": 0.0, "O": 1.03, "P": 0.0, "Si": -0.01, "Zr": -0.02}, "r²SCAN": {"La": 0.01, "O": 1.03, "P": 0.0, "Si": -0.01, "Zr": -0.02}, "PBEsol": {"La": 0.01, "O": 1.02, "P": 0.0, "Si": -0.01, "Zr": -0.02}}, "isotopes": {"¹³⁹La": {"I": "7/2", "γ/2π_MHz/T": 6.061, "Q_barn": 0.2, "natural_abundance_percent": 99.91, "tests_on_radicals": {"with pure d spin": "none", "with s-like spin": {"all_electron_a_in_HSE06_MHz": 2920, "VASP's_error_percent": {"HSE06": -8, "r²SCAN": -11, "PBEsol": -17}}, "VASP's_error_in_b_in_HSE06_percent": -2}}, "³¹P": {"I": "1/2", "γ/2π_MHz/T": 17.251, "natural_abundance_percent": 100.0, "tests_on_radicals": {"with s-like spin": {"all_electron_a_in_HSE06_MHz": 1159, "VASP's_error_percent": {"HSE06": 2, "r²SCAN": -4, "PBEsol": 3}}, "with pure p spin": {"all_electron_a_in_HSE06_MHz": 131, "VASP's_error_percent": {"HSE06": 14, "r²SCAN": -21, "PBEsol": 31}}, "VASP's_error_in_b_in_HSE06_percent": -1}}, "¹⁷O": {"I": "5/2", "γ/2π_MHz/T": -5.774, "Q_barn": -0.0256, "natural_abundance_percent": 0.038, "tests_on_radicals": {"with s-like spin": {"all_electron_a_in_HSE06_MHz": -275, "VASP's_error_percent": {"HSE06": 3, "r²SCAN": 15, "PBEsol": 6}}, "with pure p spin": {"all_electron_a_in_HSE06_MHz": -58.8, "VASP's_error_percent": {"HSE06": 5, "r²SCAN": 69, "PBEsol": 19}}, "VASP's_error_in_b_in_HSE06_percent": 2}}, "²⁹Si": {"I": "1/2", "γ/2π_MHz/T": -8.465, "natural_abundance_percent": 4.6832, "tests_on_radicals": {"with s-like spin": {"all_electron_a_in_HSE06_MHz": -416, "VASP's_error_percent": {"HSE06": 1, "r²SCAN": -5, "PBEsol": 2}}, "with pure p spin": {"all_electron_a_in_HSE06_MHz": -145, "VASP's_error_percent": {"HSE06": 3, "r²SCAN": -15, "PBEsol": 8}}, "VASP's_error_in_b_in_HSE06_percent": -1}}, "⁹¹Zr": {"I": "5/2", "γ/2π_MHz/T": -3.975, "Q_barn": -0.176, "natural_abundance_percent": 11.22, "tests_on_radicals": {"with pure d spin": {"all_electron_a_in_HSE06_MHz": 241, "VASP's_error_percent": {"HSE06": 16, "r²SCAN": 58}}, "with s-like spin": {"all_electron_a_in_HSE06_MHz": -255, "VASP's_error_percent": {"HSE06": -12, "r²SCAN": -9, "PBEsol": -10}}, "VASP's_error_in_b_in_HSE06_percent": 0}}}, "about_the_shells": "No symmetry was imposed on the runs. The approximate point group has those of the crystal's operations that keep the nearby atoms within 0.07 Å (0.2 Å in a flexible network, if its bonds match), and the main spins and their couplings within 15%, in HSE06 or on a mesh if one was run. Spins and tensors are averaged over it, since the supercell and its k-point often have less symmetry than the defect. Where they split like nuclei by more than that, the group found is too low. A shell is the nuclei of one element that lie about as far from the defect's middle and whose principal values match within about 5% of the largest, by symmetry or by chance. Its values are their mean, and its place, neighbours and axis are those of one of them. Only the defect's own atoms, those with the most spin and the most strongly coupled are given, and none that lies nearly as close to the defect's image in the next cell. The values are for one frozen structure, whose spin can be gathered on fewer atoms than ESR finds. A real centre that hops or tunnels between like distortions shows their average, and one on another of the host's sites may differ.", "approximate_point_group": "C1", "shells": [{"nucleus": "¹³⁹La", "count": 1, "role": "the defect's own", "place_Å": "0.00 -0.02 -1.55", "from_the_nearest_atom_with_the_most_spin_Å": 4.88, "neighbours": "8 O at 2.31 to 2.50 Å", "spin_on_each_atom": {"HSE06": 0.003, "DD-PBE0": 0.003, "r²SCAN": 0.005, "PBEsol": 0.007}, "spin_in_its_sphere_in_HSE06": {"p": 0.003}, "isotropic_a_MHz": {"HSE06": 10.5, "DD-PBE0": 10.7, "r²SCAN": 14.6, "PBEsol": 3.53}, "axial_b_MHz": {"HSE06": 7.15, "DD-PBE0": 6.85, "r²SCAN": 11.4, "PBEsol": 14.4}, "principal_values_in_HSE06_MHz": [24.8, 3.37, 3.3], "axis_of_b_in_HSE06": "0.02 0.99 -0.13"}, {"nucleus": "³¹P", "count": 1, "role": "the defect's own", "place_Å": "0.00 0.02 1.55", "from_the_nearest_atom_with_the_most_spin_Å": 5.37, "neighbours": "4 O at 1.53 to 1.54 Å", "spin_on_each_atom": {"HSE06": 0.0, "DD-PBE0": 0.0, "r²SCAN": 0.0, "PBEsol": 0.0}, "isotropic_a_MHz": {"HSE06": -0.01, "DD-PBE0": -0.01, "r²SCAN": -0.09, "PBEsol": -0.12}, "axial_b_MHz": {"HSE06": 0.18, "DD-PBE0": 0.18, "r²SCAN": 0.18, "PBEsol": 0.17}, "principal_values_in_HSE06_MHz": [0.36, -0.23, -0.17], "axis_of_b_in_HSE06": "0.07 0.84 0.54"}, {"nucleus": "¹⁷O", "count": 1, "role": "the one with the most spin in HSE06", "place_Å": "-0.24 -4.83 -0.76", "neighbours": "1 Si at 1.65 Å and 1 Zr at 2.11 Å", "spin_on_each_atom": {"HSE06": 0.551, "DD-PBE0": 0.556, "r²SCAN": 0.487, "PBEsol": 0.419}, "spin_in_its_sphere_in_HSE06": {"s": 0.011, "p": 0.471}, "isotropic_a_MHz": {"HSE06": -58.0, "DD-PBE0": -58.1, "r²SCAN": -78.7, "PBEsol": -32.4}, "core's_part_of_a_in_HSE06_MHz": 76.0, "axial_b_MHz": {"HSE06": -89.9, "DD-PBE0": -90.8, "r²SCAN": -79.7, "PBEsol": -66.4}, "principal_values_in_HSE06_MHz": [-238, 32.4, 31.3], "axis_of_b_in_HSE06": "-0.41 -0.58 0.70", "quadrupole_coupling_eQVzz/h_MHz": {"HSE06": -9.12, "DD-PBE0": -9.25, "r²SCAN": -7.63, "PBEsol": -6.06}, "η_in_HSE06": 0.79}, {"nucleus": "¹⁷O", "count": 1, "place_Å": "-1.17 -6.55 0.38", "from_the_nearest_atom_with_the_most_spin_Å": 2.26, "neighbours": "1 Si at 1.66 Å and 2 Zr at 2.21 to 2.30 Å", "spin_on_each_atom": {"HSE06": 0.346, "DD-PBE0": 0.345, "r²SCAN": 0.332, "PBEsol": 0.308}, "spin_in_its_sphere_in_HSE06": {"s": 0.009, "p": 0.299}, "isotropic_a_MHz": {"HSE06": -54.0, "DD-PBE0": -54.1, "r²SCAN": -64.1, "PBEsol": -33.2}, "core's_part_of_a_in_HSE06_MHz": 48.8, "axial_b_MHz": {"HSE06": -57.6, "DD-PBE0": -57.6, "r²SCAN": -54.8, "PBEsol": -48.9}, "principal_values_in_HSE06_MHz": [-169, 4.4, 2.9], "axis_of_b_in_HSE06": "0.31 0.86 -0.40", "quadrupole_coupling_eQVzz/h_MHz": {"HSE06": 4.23, "DD-PBE0": 4.24, "r²SCAN": 3.89, "PBEsol": 3.46}, "η_in_HSE06": 0.93}, {"nucleus": "¹⁷O", "count": 1, "place_Å": "0.03 -2.45 -1.22", "from_the_nearest_atom_with_the_most_spin_Å": 2.44, "neighbours": "1 Si at 1.59 Å, 1 Zr at 2.14 Å and 1 La at 2.45 Å", "spin_on_each_atom": {"HSE06": 0.08, "DD-PBE0": 0.078, "r²SCAN": 0.097, "PBEsol": 0.1}, "spin_in_its_sphere_in_HSE06": {"s": 0.001, "p": 0.073}, "isotropic_a_MHz": {"HSE06": -4.76, "DD-PBE0": -4.7, "r²SCAN": -9.76, "PBEsol": -2.65}, "core's_part_of_a_in_HSE06_MHz": 12.2, "axial_b_MHz": {"HSE06": -14.5, "DD-PBE0": -14.3, "r²SCAN": -17.1, "PBEsol": -16.6}, "principal_values_in_HSE06_MHz": [-33.9, 9.88, 9.68], "axis_of_b_in_HSE06": "-0.06 0.99 0.13", "quadrupole_coupling_eQVzz/h_MHz": {"HSE06": 3.47, "DD-PBE0": 3.45, "r²SCAN": 3.4, "PBEsol": 3.36}, "η_in_HSE06": 0.58}, {"nucleus": "²⁹Si", "count": 1, "place_Å": "-0.05 -3.41 0.06", "from_the_nearest_atom_with_the_most_spin_Å": 1.65, "neighbours": "4 O at 1.59 to 1.65 Å", "spin_on_each_atom": {"HSE06": -0.008, "DD-PBE0": -0.008, "r²SCAN": -0.009, "PBEsol": -0.005}, "spin_in_its_sphere_in_HSE06": {"s": -0.003, "p": -0.007, "d": 0.001}, "isotropic_a_MHz": {"HSE06": 24.7, "DD-PBE0": 24.9, "r²SCAN": 23.8, "PBEsol": 18.8}, "axial_b_MHz": {"HSE06": -0.95, "DD-PBE0": -0.96, "r²SCAN": -0.71, "PBEsol": -0.71}, "principal_values_in_HSE06_MHz": [26.1, 25.3, 22.8], "axis_of_b_in_HSE06": "0.09 0.91 0.40"}, {"nucleus": "²⁹Si", "count": 1, "place_Å": "0.08 -6.61 1.47", "from_the_nearest_atom_with_the_most_spin_Å": 2.88, "neighbours": "4 O at 1.61 to 1.66 Å", "spin_on_each_atom": {"HSE06": -0.004, "DD-PBE0": -0.004, "r²SCAN": -0.004, "PBEsol": -0.002}, "spin_in_its_sphere_in_HSE06": {"s": -0.002, "p": -0.003}, "isotropic_a_MHz": {"HSE06": 13.2, "DD-PBE0": 13.1, "r²SCAN": 13.8, "PBEsol": 11.1}, "axial_b_MHz": {"HSE06": -0.56, "DD-PBE0": -0.55, "r²SCAN": -0.5, "PBEsol": -0.47}, "principal_values_in_HSE06_MHz": [13.9, 13.5, 12.0], "axis_of_b_in_HSE06": "0.44 -0.26 0.86"}, {"nucleus": "⁹¹Zr", "count": 1, "place_Å": "0.04 -6.75 -1.58", "from_the_nearest_atom_with_the_most_spin_Å": 2.11, "neighbours": "8 O at 2.05 to 2.31 Å", "spin_on_each_atom": {"HSE06": -0.014, "DD-PBE0": -0.014, "r²SCAN": -0.012, "PBEsol": -0.009}, "spin_in_its_sphere_in_HSE06": {"s": -0.002, "p": -0.001, "d": -0.01}, "isotropic_a_MHz": {"HSE06": 11.2, "DD-PBE0": 10.8, "r²SCAN": 9.03, "PBEsol": 7.24}, "axial_b_MHz": {"HSE06": 0.47, "DD-PBE0": 0.47, "r²SCAN": 0.43, "PBEsol": 0.34}, "principal_values_in_HSE06_MHz": [12.2, 11.1, 10.4], "axis_of_b_in_HSE06": "-0.43 0.38 0.82", "quadrupole_coupling_eQVzz/h_MHz": {"HSE06": -25.9, "DD-PBE0": -25.9, "r²SCAN": -26.9, "PBEsol": -27.2}, "η_in_HSE06": 0.65}], "agreement_between_methods": {"about": "Each is against HSE06. The overlap is 1 − Σ|s − s′|/Σ(|s| + |s′|) over all atoms, and is 1 where their spins are the same. The counts and the mean are over the shells above that have a principal value of 5 MHz or more in HSE06, and the mean is of the changes' sizes, in the principal value whose axis lies nearest to that of HSE06's largest. DD-PBE0 has nearly HSE06's share of exact exchange in this host, so their agreement is little test.", "DD-PBE0": {"overlap_of_the_atoms'_spins": 0.99, "shells_with_the_same_sign_of_a": "7 of 7", "same_strongest_shell": true, "mean_change_in_the_largest_principal_value_percent": 1}, "r²SCAN": {"overlap_of_the_atoms'_spins": 0.92, "shells_with_the_same_sign_of_a": "7 of 7", "same_strongest_shell": true, "mean_change_in_the_largest_principal_value_percent": 16}, "PBEsol": {"overlap_of_the_atoms'_spins": 0.84, "shells_with_the_same_sign_of_a": "7 of 7", "same_strongest_shell": true, "mean_change_in_the_largest_principal_value_percent": 24}}, "host_crystal": {"space_group": "I4_1/amd", "primitive_cell_Å": ["3.3114 3.3114 2.9940", "-3.3114 -3.3114 2.9940", "3.3114 -3.3114 -2.9940"], "supercell_matrix": [[-3, -2, -2], [2, 0, -1], [0, -1, 2]], "nearest_image_Å": 13.8}, "run_times": ["a rough start in PBEsol or PBEsol+U, an HSE06 relaxation, and the couplings in HSE06 and then in the three other methods, in VASP (180 atoms): 26,371 s on 16 vCPUs (AMD EPYC)."]}